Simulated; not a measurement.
{"property": "adsorption energy", "adsorbate": "SiHCl3", "adsorbate_name": "trichlorosilane", "adsorbate_formula": "HCl3Si", "surface": "bare W(110)", "series": ["Adsorption of the chlorosilanes on bare W(110), changing the number of Cl", "Adsorption of SiHCl3 on the close-packed faces of bare metals, changing the metal", "Adsorption of SiHCl3 on the metals, nitrides and oxides that meet in selective deposition, changing the surface"], "definition": "The energy of the slab with one adsorbate, less those of the relaxed clean slab and the free adsorbate, so that a negative one means binding. It has no zero-point, thermal or spin–orbit term.", "method": "Plane-wave PAW DFT in our DFT code, with a dipole correction and Gaussian smearing of 0.2 eV, extrapolated to none. r²SCAN+rVV10 relaxed the slabs at a cutoff of 570 eV with a Γ-centred 3×3 mesh. rev-vdW-DF2 and vdW-DF2 each relaxed the lowest structure and its references again, with no search of its own (so a looser form may be lower in it) and with the slab scaled to its own lattice, at 510 eV (570 for vdW-DF2). VASP 6.6.1 repeated the main single points at 600 eV, from two starts of the spins and with a free moment. Its slabs had real-space projectors, and each of their starts began with a rough run in RPBE. The free adsorbate is in a box, at Γ with 0.01 eV of smearing. Our DFT code's cutoffs are the middle of a smooth edge, and its single points have its search for lower electronic states. The slab's runs have no spin.", "slab": "The slab was cut from the bulk crystal, with 4 atomic layers. The lowest 2 are held at the bulk's places. Its cell has 64 W, and one adsorbate on one side, which is 0.88 per nm².", "search": "The learned potential PET-MAD with D3 and another learned potential proposed poses from 208 starts and 48 further moves. DFT took a few steps in 15 trials, and went on to relax 8. The search was for the whole molecule, and didn't look for its reactions, whose products may lie much lower. Starts were put in contact, so a barrier may lie between the gas and a structure here.", "known_errors": "Against 16 measured energies of NH₃ and small organic molecules on Cu, Ag, Au and Pt, r²SCAN+rVV10 failed our check. It missed them by 0.22 eV on average (31% of their mean), always binding too strongly, and changes between like cases by 0.22 eV (42%). The other methods' errors in the energies were 11% in rev-vdW-DF2, 34% in vdW-DF2 and 55% in RPBE (4 cases). None of those adsorbates had Cl or Si. Against the RPA on its own structures, on Cu, Ru, Mo and TiN, r²SCAN+rVV10 bound molecules more strongly by 0.42 eV on average (44%, in 38 cases), and atoms and radicals by 0.45 eV (12%, in 17). rev-vdW-DF2 did so by 21% and 13%. In 70 random cases, two searches that were at least as thorough as this one differed by over 0.05 eV in five (by up to 1.2 eV, or about 50%), and in a sixth only one of them found a minimum with the molecule whole. So a lower structure is missed in a few per cent or more. In 25 cases, 1.3 to 2 times the area moved the energy by 0.02 eV on average (1%), and 0.19 at most. On ten metallic faces two more held layers moved CO's and O's energies by 0.06 eV on average (2%), and by 0.13 at most.", "adsorption_energy_eV": {"r²SCAN+rVV10": -0.7, "rev-vdW-DF2": -0.56, "vdW-DF2": -0.37, "r²SCAN+rVV10 in VASP": -0.71}, "agreement": "The 3 functionals agree on the sign. They span 0.33 eV, or 47% of r²SCAN+rVV10's value.", "lower_product_from_another_start": {"about": "So in r²SCAN+rVV10 the whole adsorbate is at best metastable. The barrier to this wasn't calculated and may be high, and other products may lie lower.", "binding": "It is split into Cl2HSi (bonded to the surface's W) and Cl (bonded to the surface's W). Within the adsorbate 1 Si–Cl bond opened.", "energy_from_the_same_zero_eV": {"r²SCAN+rVV10": -3.8, "rev-vdW-DF2": -3.41, "vdW-DF2": -2.16}}, "log10_of_the_desorption_rate_per_s": {"about": "Only an estimate, which takes the binding energy for the barrier. Its prefactor of 1e16 per second is assumed, and could be off by two or three powers of ten. Each 0.1 eV of error in the energy is about another, and r²SCAN+rVV10 mostly binds too strongly, so the true rate is probably higher, and may lie outside the range. A reaction may come first.", "150 °C": {"r²SCAN+rVV10": 8, "range_over_the_functionals": [8, 12]}, "300 °C": {"r²SCAN+rVV10": 10, "range_over_the_functionals": [10, 13]}}, "in_r²SCAN+rVV10": {"geometry": {"about": "A bond here is a distance within 0.4 Å of the sum of two covalent radii, or 0.3 Å with H.", "binding": "3 of its Cl are each bonded to 1 W of the surface.", "bonds_to_the_surface": {"adsorbate Cl (which had bonds to 1 Si) to surface W": {"ang": [2.8, 2.8, 2.9], "bond_index_ICOBI": [0.17, 0.17, 0.14]}}, "height_of_its_lowest_Cl_over_the_outermost_W_ang": 2.84, "its_most_changed_bonds_free_and_adsorbed_ang": {"Si–Cl": [[2.03, 2.047], [2.03, 2.047], [2.03, 2.037]], "Si–H": [[1.466, 1.468]]}, "largest_move_in_the_slab_but_for_H_ang": {"W": 0.05}, "shortest_distance_to_its_periodic_images_ang": 7.64}, "parts_of_the_energy_eV": {"straining_the_slab": 0.07, "straining_the_adsorbate": 0.01, "joining_the_two_in_those_shapes": -0.78}, "rVV10's_term_within_the_whole_eV": -0.53, "bader_charges_e": {"net_on_the_adsorbate's_atoms": -0.1, "at_its_closest_bonds_before_and_after": {"adsorbate Cl (which had bonds to 1 Si)": [-0.77, -0.79], "surface W": [-0.06, 0.04]}}, "dipole_of_the_free_adsorbate_debye": 0.76, "work_function_clean_and_covered_eV": [4.99, 3.85], "d_band_centre_of_the_clean_site_from_the_fermi_level_eV": {"W": 0.0}, "vibrations": {"about": "Harmonic and unscaled. The slab is fixed but for atoms bonded to the adsorbate (unless 6.5 or more times as heavy as their partner), so some modes are partly the slab's. The zero-point change is with all of it fixed. The adsorbed list has only modes with over 12% of their kinetic energy on the adsorbate. Modes against the surface are rough, and those under 100 cm⁻¹ aren't listed.", "free_per_cm": [2303, 805, 803, 595, 593, 489, 250, 173, 173], "adsorbed_per_cm": [2286, 749, 743, 556, 550, 449, 218, 173, 166], "change_of_zero_point_energy_on_adsorption_eV": 0.01}, "structure": {"about": "In Å, from the slab's nearest atom, with z along the outward normal.", "cell_ang": [[10.951, 0.0, 0.0], [-3.65, 10.325, 0.0], [0.0, 0.0, 28.0]], "adsorbate": ["Si -0.33 -1.72 3.49", "H -0.37 -1.69 4.96", "Cl 1.25 -2.83 2.85", "Cl -0.12 0.20 2.79", "Cl -2.06 -2.56 2.79"], "nearest_atoms_of_the_slab": ["W 0.00 0.00 0.00", "W -1.84 -2.60 0.00", "W 0.92 -2.60 -0.02", "W 3.66 -2.59 -0.06", "W 1.82 -5.19 -0.06", "W -0.91 2.58 -0.06", "W -4.58 -2.60 -0.06", "W -2.76 0.00 -0.08", "W 2.75 0.00 -0.06", "W -0.92 -5.20 -0.06"]}}, "as_the_other_functionals_relaxed_it": {"rev-vdW-DF2": {"lattice_longer_by_percent": 0.3, "bond_from_its_Cl_to_W_ang": 2.8}, "vdW-DF2": {"lattice_longer_by_percent": 2.7, "binding": "No atom of it is within bonding distance of the surface, and it has no ordinary hydrogen bond.", "distance_from_its_Cl_to_W_ang": 3.84}}, "orbital_levels_from_the_vacuum_eV": {"about": "An empty level within 1.2 eV of the vacuum is left out.", "r²SCAN+rVV10": {"free_adsorbate": {"highest_filled": -8.33}}}, "runs_below": "They are those on the slab with its adsorbate, and any that ran out of memory. The references' had like inputs, and are left out with their warnings. The first steps were stopped after six on purpose, which our DFT code can call a failure.", "run_times": ["relaxations with a learned potential, and not DFT (69 atoms): 21 s on one shared H100.", "search for poses with the learned potential PET-MAD-S 1.6.0 and D3 (69 atoms): 691 s on 16 vCPUs (AMD EPYC).", "r²SCAN+rVV10 first steps from several poses in our DFT code, 5 runs (69 atoms): 480 to 2,782 s each on 8 vCPUs (AMD EPYC, Intel Xeon).", "r²SCAN+rVV10 relaxation in our DFT code, 7 runs (69 atoms): 348 to 1,595 s each on 8 vCPUs (AMD EPYC).", "r²SCAN+rVV10 forces at displaced structures, for vibrations, in our DFT code (69 atoms): 6,892 s on 8 vCPUs (AMD EPYC).", "run in our DFT code that needed more memory, 2 runs: 329 to 566 s each on 8 vCPUs (AMD EPYC).", "r²SCAN+rVV10 single point in our DFT code (69 atoms): 377 s on 16 vCPUs (AMD EPYC).", "r²SCAN+rVV10 single point in our DFT code (69 atoms): 281 s on 8 vCPUs (AMD EPYC).", "rev-vdW-DF2 relaxation in our DFT code, 2 runs (69 atoms): 177 to 207 s each on 8 vCPUs (AMD EPYC).", "rev-vdW-DF2 single point in our DFT code, 2 runs (69 atoms): 86 to 113 s each on 8 vCPUs (AMD EPYC).", "vdW-DF2 relaxation in our DFT code, 2 runs (69 atoms): 377 to 829 s each on 8 vCPUs (AMD EPYC).", "vdW-DF2 single point in our DFT code, 2 runs (69 atoms): 51 to 272 s each on 16 vCPUs (AMD EPYC, Intel Xeon)."]}